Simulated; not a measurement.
{"formula": "LiHgI3", "space_group": "Cmc2_1", "property": "spin–orbit splittings at the band edges", "method": {"name": "r²SCAN with spin–orbit coupling", "program": "dft", "known_error": "In our tests on 11 semiconductors with no atom heavier than tellurium, r²SCAN's split-off energies were typically 5% under the measured ones (in Carrier and Wei, arXiv:cond-mat/0403409), while its gaps are usually too narrow, and its spin splittings have had only one test against measurement (Sakano et al., arXiv:1205.3005)."}, "notes": ["The bands, and so the gap, were made self-consistent with spin–orbit coupling, with no atom moved.", "The remaining notes are on the crystal's structure and ground state.", "The gap of a halide in r²SCAN+rVV10 is typically 25 to 35% too narrow, by our tests.", "With spin–orbit coupling a gap in r²SCAN+rVV10 is usually too narrow, so it needn't be nearer the real one than the gap without."], "caution": "Some of these results are doubtful; see the notes after them.", "structure": {"cell": {"a": 4.386, "b": 21.93, "c": 7.218}, "sites": [["Li", "4a", 0, 0.1688, 0], ["Hg", "4a", 0, 0.3756, 0.0552], ["I", "4a", 0, 0.0602, 0.731], ["I", "4a", 0, 0.2685, 0.2682], ["I", "4a", 0, 0.3967, 0.684]], "relaxed_in": "r²SCAN+rVV10", "starting_structure": "a calculated one from the Alexandria database"}, "values": {"r²SCAN_gap_without_the_coupling_eV": 2.15, "r²SCAN_gap_with_the_coupling_eV": 1.85, "valence_top_at": "Γ", "conduction_bottom_at": "Γ", "valence_spin_splitting_meV": 0, "valence_spin_splitting_coefficient_α_eV_Å": 0.09, "conduction_spin_splitting_meV": 0, "conduction_spin_splitting_coefficient_α_eV_Å": 0.08}, "ground_state": {"method": "r²SCAN+rVV10", "program": "dft", "energy_above_hull_meV_per_atom": 4, "magnetic_order": "none"}, "notes_on_the_results": {"notes": ["Without the coupling, the valence edge at Γ has three levels within 93 meV. With it, the second pair of levels there lies 87 meV lower than the first, and the third 365 meV lower. The closest fit to one threefold level has a split-off energy of 315 meV. That doesn't count as a value, since without the coupling another level lies only 180 meV beyond them, and may be among those pairs.", "Without the coupling, the conduction edge isn't a threefold level that lies clear of the other bands, so it gets no split-off energy.", "Spins at the valence edge: the band's two branches lie within 1 meV of each other. Near Γ they part by 2αk, with a linear coefficient α of 0.09 eV Å along [1 0 0], under 0.05 along [0 1 0], and next to nothing at right angles to both. The two branches carry next to no spin. What they have is about 2% of a full spin, and its share on one axis, 85%, doesn't count.", "Spins at the conduction edge: the band's two branches lie within 1 meV of each other. Near Γ they part by 2αk, with a linear coefficient α of 0.08 eV Å along [1 0 0], under 0.05 along [0 1 0], and next to nothing at right angles to both. The spins keep mostly to one axis, along [0 1 0]. Their component along it makes up 91% of their squared length, with each direction of k weighted by its splitting squared. Rashba's pattern makes up 78% of the spins' squared length, with the same weights."]}, "run_times": {"this_property": ["r²SCAN single point, 2 runs (10 atoms): 8 s (36 k-points) and 19 s (135 k-points) on 4 vCPUs (AMD EPYC).", "r²SCAN single point with band energies, 2 runs (10 atoms, 36 k-points): 12 s (bands at 9 k-points) and 32 s (bands at 54 k-points) on 4 vCPUs (AMD EPYC).", "r²SCAN+SOC single point with band energies (10 atoms, 36 k-points, with a search for the band edges over many further k-points): 24 s on 16 vCPUs (AMD EPYC).", "Together these used 11 vCPU-minutes."]}}